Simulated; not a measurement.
{"formula": "ZnSiAs2", "space_group": "I-42d", "property": "point defect", "of": {"defect": "interstitial H"}, "method": {"name": "r²SCAN supercell at one k-point, searched from several starting structures in PBEsol, corrected for its size, and set against HSE06's band edges", "program": "VASP 6.6.1, with our DFT code for the band edges and the permittivity, and pydefect 0.10.1 for the correction", "known_error": "Hydrogen's levels were 0.07 eV from measured ones on average in eight semiconductors; formation energies were 0.5 eV off for Schottky and Frenkel pairs, nearly all in halides, and a like calculation of neutral oxygen vacancies was 0.8 eV off."}, "notes": ["Charges from +1 to −1 were calculated, in a supercell of 48 atoms whose images lie 10.4 Å apart. There, at one mean-value k-point, away from Γ, VASP relaxed ten defect structures with PBEsol, and then, with r²SCAN, the best at each charge that the defect held. A relaxation stops, often at its first step in the second functional, once it is predicted to gain under 4 meV more in the first or 8 meV in the second, and that gain is counted. One that runs out of steps may have up to 50 meV left. The size correction (after Kumagai and Oba) uses a static permittivity of 12.6.", "H₂ is taken as no richer than at 1000 K and 1 bar, and all else is at 0 K.", "Only its likeliest places were calculated, so a lower one may have been missed. Only the nearest neighbours are listed, so longer bonds may be left out.", "The remaining notes are on the crystal's structure and ground state.", "The gap in r²SCAN is typically 20 to 30% too narrow, by our tests."], "structure": {"cell": {"a": 5.606, "c": 10.926}, "sites": [["Zn", "4a", 0, 0, 0], ["Si", "4b", 0, 0, 0.5], ["As", "8d", 0.2628, 0.25, 0.125]], "relaxed_in": "r²SCAN", "starting_structure": "a calculated one from the Materials Project"}, "values": {"host_band_gap_eV": 1.77, "stable_charges": [1, -1], "transition_levels": [{"charges": "+1/-1", "above_valence_band_eV": 0.79, "below_conduction_band_eV": 0.98}], "formation_energy_with_fermi_level_at_valence_band_top_eV": {"+1": 1.15, "-1": 2.73}, "formation_energy_with_fermi_level_in_mid_gap_eV": 1.84, "growth_for_these_energies": {"favours_the_defect": "most", "chemical_potentials_from_elements_at_0_K_eV": {"H": -0.71}, "in_equilibrium_with": ["H₂ gas at 1000 K and 1 bar"]}}, "ground_state": {"method": "r²SCAN", "program": "our DFT code", "energy_above_hull_meV_per_atom": 0, "magnetic_order": "none"}, "notes_on_the_results": {"notes": ["Aligned by the mean electrostatic potential, HSE06's valence-band top lies 0.22 eV below r²SCAN's, and its conduction-band bottom 0.12 eV above r²SCAN's, whose gap is 1.43 eV with the supercell's settings. Unless it is said below, a deep level stays put while those edges move, so its depth changes by that edge's shift.", "The level (+1/−1) takes more than one electron at once (negative U), and there the charge 0 lies 0.76 eV higher by a hydrogen-like estimate.", "At a charge of +1, it has 1 As at 1.50 Å. At a charge of −1, it has 1 Si at 1.51 Å."]}, "run_times": {"this_property": ["Our DFT code, r²SCAN single point (8 atoms, 75 k-points): 4 s on 4 vCPUs (AMD EPYC).", "Our DFT code, HSE06 single point with band energies (8 atoms, 5×5×5 k-mesh, bands at 3 k-points): 44 s on 16 vCPUs (AMD EPYC).", "Our DFT code, r²SCAN single point with band energies (8 atoms, 5×5×5 k-mesh, bands at 4 k-points): 4 s on 4 vCPUs (AMD EPYC).", "Our DFT code, r²SCAN DFPT Γ-point phonons, permittivity and Born charges with their ground state (8 atoms, 147 k-points, 9×9×9 k-mesh for the density and further k-points of its own for the field's response): 49 s on 16 vCPUs (AMD EPYC).", "pydefect, finite-size charge corrections, 10 runs: 2 to 3 s each on 4 vCPUs (AMD EPYC), summing to 21 s.", "Its runs, timed or not, include those on the perfect crystal, and any on an element, but not those behind its hull of competing phases."]}}